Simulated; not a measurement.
{"property": "adsorption energy", "adsorbate": "HfBr4", "adsorbate_name": "hafnium tetrabromide", "adsorbate_formula": "Br4Hf", "surface": "TiN(111), with a full layer of NH in the places of the next N", "series": ["Adsorption of compounds of Hf on TiN(111), with a full layer of NH in the places of the next N, changing the ligands", "Adsorption of the compounds MBr4 on TiN(111), with a full layer of NH in the places of the next N, changing the central atom M", "Adsorption of HfBr4 on TiN(111), changing how the surface is ended"], "definition": "The energy of the slab with one adsorbate, less those of the relaxed clean slab and the free adsorbate, so that a negative one means binding. It has no zero-point, thermal or spin–orbit term.", "method": "Plane-wave PAW DFT, with a dipole correction and Gaussian smearing of 0.2 eV, extrapolated to none. r²SCAN+rVV10 relaxed the slabs at a cutoff of 570 eV with a shifted 2×2 mesh, and their energies are single points with a shifted 3×3 mesh. rev-vdW-DF2 and vdW-DF2 each relaxed the lowest structure and its references again, with no search of its own (so a looser form may be lower in it) and with the slab scaled to its own lattice, at 510 eV (570 for vdW-DF2). The free adsorbate is in a box, at Γ with 0.01 eV of smearing. The DFT code's cutoffs are the middle of a smooth edge, and its single points have its search for lower electronic states. The slab's runs have no spin.", "slab": "The slab was cut from the bulk crystal, with 7 atomic layers, of which 4 are Ti. The lowest 3 are held at the bulk's places. A held layer of O covers its back. Its cell has 48 Ti, 48 N, 12 H and 12 O, and one adsorbate on one side, which is 1.08 per nm².", "search": "The learned potential PET-MAD with D3 and another learned potential proposed poses from 208 starts and 48 further moves. DFT took a few steps in 8 trials, and went on to relax 1. The search was for the whole molecule, and didn't look for its reactions, whose products may lie much lower. Starts were put in contact, so a barrier may lie between the gas and a structure here.", "known_errors": "This sort of face wasn't checked against measurements. On others r²SCAN+rVV10 mostly bound small adsorbates too strongly, with mean errors of 23% for atoms, radicals and CO on bare metals, 31% for other molecules there and 41% on bare conducting compounds. Against the RPA on its own structures, on Cu, Ru, Mo and TiN, r²SCAN+rVV10 bound molecules more strongly by 0.42 eV on average (44%, in 38 cases), and atoms and radicals by 0.45 eV (12%, in 17). rev-vdW-DF2 did so by 21% and 13%. In 70 random cases, two searches that were at least as thorough as this one differed by over 0.05 eV in five (by up to 1.2 eV, or about 50%), and in a sixth only one of them found a minimum with the molecule whole. So a lower structure is missed in a few per cent or more. In 25 cases, 1.3 to 2 times the area moved the energy by 0.02 eV on average (1%), and 0.19 at most. On ten metallic faces two more held layers moved CO's and O's energies by 0.06 eV on average (2%), and by 0.13 at most.", "notes": ["The full, ordered layer is an idealised ending."], "adsorption_energy_eV": {"r²SCAN+rVV10": -1.68, "rev-vdW-DF2": -1.45, "vdW-DF2": -0.55}, "agreement": "The 3 functionals agree on the sign. They span 1.13 eV, or 67% of r²SCAN+rVV10's value.", "log10_of_the_desorption_rate_per_s": {"about": "Only an estimate, which takes the binding energy for the barrier. Its prefactor of 1e16 per second is assumed, and could be off by two or three powers of ten. Each 0.1 eV of error in the energy is about another, and r²SCAN+rVV10 mostly binds too strongly, so the true rate is probably higher, and may lie outside the range. A reaction may come first.", "150 °C": {"r²SCAN+rVV10": -4, "range_over_the_functionals": [-4, 9]}, "300 °C": {"r²SCAN+rVV10": 1, "range_over_the_functionals": [1, 11]}}, "in_r²SCAN+rVV10": {"geometry": {"about": "A bond here is a distance within 0.4 Å of the sum of two covalent radii, or 0.3 Å with H.", "binding": "Its Hf is bonded to 3 N of the surface, in a hollow with no atom of the next layer beneath it. It accepts 6 hydrogen bonds.", "bonds_to_the_surface": {"adsorbate Hf (which had bonds to 4 Br) to surface N (which had bonds to 1 H and 3 Ti)": {"ang": [2.26, 2.37, 2.41], "bond_index_ICOBI": [0.5, 0.4, 0.37]}}, "hydrogen_bonds_ang": [{"surface N–H···Br": 2.14}, {"surface N–H···Br": 2.21}, {"surface N–H···Br": 2.36}, {"surface N–H···Br": 2.37}, {"surface N–H···Br": 2.41}, {"surface N–H···Br": 2.43}], "height_of_its_lowest_Hf_over_the_outermost_N_ang": 1.74, "its_most_changed_bonds_free_and_adsorbed_ang": {"Br–Hf": [[2.446, 2.723], [2.446, 2.684], [2.446, 2.678], [2.446, 2.643]]}, "largest_move_in_the_slab_but_for_H_ang": {"N": 0.12}, "shortest_distance_to_its_periodic_images_ang": 5.54}, "parts_of_the_energy_eV": {"straining_the_slab": 1.26, "straining_the_adsorbate": 4.02, "between_its_periodic_images_without_the_slab": 0.05, "joining_the_two_in_those_shapes": -7.01}, "rVV10's_term_within_the_whole_eV": -0.79, "bader_charges_e": {"net_on_the_adsorbate's_atoms": -0.09, "at_its_closest_bonds_before_and_after": {"adsorbate Hf (which had bonds to 4 Br)": [2.22, 2.39], "surface N (which had bonds to 1 H and 3 Ti)": [-1.45, -1.62]}}, "dipole_of_the_free_adsorbate_debye": 0.0, "work_function_clean_and_covered_eV": [2.49, 5.93], "vibrations": {"about": "Harmonic and unscaled. The slab is fixed but for atoms bonded to the adsorbate (unless 6.5 or more times as heavy as their partner), so some modes are partly the slab's. The zero-point change is with all of it fixed. The adsorbed list has only modes with over 12% of their kinetic energy on the adsorbate, so it may lack the Hf–N stretching against the surface, in which mostly the slab's lighter atom moves. Modes against the surface are rough, and those under 100 cm⁻¹ aren't listed.", "free_per_cm": [277, 275, 275, 234], "adsorbed_per_cm": [186, 174, 174, 139, 135, 120, 114, 110, 100], "change_of_zero_point_energy_on_adsorption_eV": 0.01}, "structure": {"about": "In Å, from the slab's nearest atom, with z along the outward normal.", "cell_ang": [[10.347, 0.0, 0.0], [-5.174, 8.961, 0.0], [0.0, 0.0, 31.0]], "adsorbate": ["Hf -1.08 -1.92 0.90", "Br 0.21 0.14 2.13", "Br -2.32 -3.95 2.06", "Br 1.04 -3.15 2.02", "Br -3.12 -0.60 2.02"], "nearest_atoms_of_the_slab": ["H 0.00 0.00 0.00", "H -2.85 -4.93 0.15", "N -0.35 -0.60 -0.78", "H -2.93 0.85 0.16", "H 0.01 -3.98 0.05", "N -0.36 -3.46 -0.76", "N -2.82 -2.04 -0.76", "H -3.43 -1.98 0.06", "H 2.21 -2.11 0.16", "H 2.23 -4.97 0.17", "H 2.19 0.94 0.16", "H -5.43 -0.55 0.17", "H -0.28 2.37 0.17", "N -2.91 -5.04 -0.88", "N -2.90 0.97 -0.86", "Ti 0.58 -2.03 -1.94", "Ti -2.05 -0.52 -1.94", "N 2.28 -2.03 -0.86", "Ti -2.04 -3.53 -1.92", "N 2.26 -5.00 -0.85", "N -5.47 -0.54 -0.85", "H -5.48 -3.53 0.17", "N 2.26 0.95 -0.85", "H -0.31 -6.51 0.17", "N -0.31 2.43 -0.85"]}}, "as_the_other_functionals_relaxed_it": {"rev-vdW-DF2": {"lattice_longer_by_percent": 0.1, "bond_from_its_Hf_to_N_ang": 2.27}, "vdW-DF2": {"lattice_longer_by_percent": 2.5, "binding": "Its Hf is bonded to 2 N of the surface. It accepts 6 hydrogen bonds.", "bond_from_its_Hf_to_N_ang": 2.35}}, "orbital_levels_from_the_vacuum_eV": {"about": "An empty level within 1.2 eV of the vacuum is left out.", "r²SCAN+rVV10": {"free_adsorbate": {"highest_filled": -7.93, "lowest_empty": -2.91}}}, "runs_below": "They are those on the slab with its adsorbate, and any that ran out of memory. The references' had like inputs, and are left out with their warnings. The first steps were stopped after six on purpose, which the DFT code can call a failure.", "run_times": ["relaxations with a learned potential, and not DFT (125 atoms): 24 s on one shared H100.", "search for poses with the learned potential PET-MAD-S 1.6.0 and D3 (125 atoms): 1,387 s on 16 vCPUs (AMD EPYC).", "r²SCAN+rVV10 first steps from several poses in the DFT code, 2 runs (125 atoms): 625 to 1,226 s each on 8 vCPUs (AMD EPYC, Intel Xeon).", "r²SCAN+rVV10 relaxation (125 atoms): 210 s on 8 vCPUs (Intel Xeon).", "r²SCAN+rVV10 forces at displaced structures, for vibrations, in the DFT code (125 atoms): 4,035 s on 8 vCPUs (AMD EPYC).", "run in the DFT code that needed more memory, 2 runs: 398 to 931 s each on 8 vCPUs (AMD EPYC).", "r²SCAN+rVV10 single point (125 atoms): 823 s on 16 vCPUs (Intel Xeon).", "rev-vdW-DF2 relaxation (125 atoms): 114 s on 8 vCPUs (AMD EPYC).", "rev-vdW-DF2 single point (125 atoms): 101 s on 8 vCPUs (AMD EPYC).", "vdW-DF2 relaxation (125 atoms): 488 s on 8 vCPUs (AMD EPYC).", "vdW-DF2 single point (125 atoms): 98 s on 16 vCPUs (AMD EPYC)."]}